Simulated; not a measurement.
{"formula": "Rh2CrSn", "space_group": "P4/mmm", "property": "orbital make-up of the electronic states", "method": {"name": "r²SCAN, with Löwdin's projections of the states", "program": "our DFT code", "known_error": "In our tests on 61 crystals, our DFT code and VASP agreed within 0.05 eV on a centre and 1 point on a share nine times in ten, but another choice of orbitals often changes a share by 10 to 60% of itself, and typically moves a centre by 0.1 eV, or by 0.3 for an early metal's d and 0.7 for a metal's p."}, "notes": ["Our DFT code projects the states on free atoms' orbitals, made orthogonal by Löwdin's method, and our own script averages over energy, so counts and shares are approximate.", "A shell's centre is the mean energy of the middle 80% of its filled states, over all its element's atoms, and its marks are the means around their 10% and 90% points. Its count includes its share of the bonds, so a formally empty shell has one too.", "Energies are from the Fermi level, and states are counted down to −12 eV, or −17 for Cr 3d, Sn 5s and Sn 5p. A shell may have gaps between its marks, so its centre is a mean and needn't be a level. Weight in a distant band can pull a mark far out, and the centre too.", "Densities of states are of both spins, and are converged to about 5%, except beside narrow peaks and in dips. Those at the Fermi level are averaged over about 0.1 eV, so beside a steep edge they take in its tail.", "The rest of the states lies in shells that aren't named, such as most elements' outer s, or in no orbital, as between the atoms. Most metals' empty p shells aren't projected on, so their neighbours' counts and shares take in part of that weight.", "These states are calculated without spin–orbit coupling, which would split Sn 5p.", "The remaining notes are on the crystal's structure and ground state.", "r²SCAN puts the magnetic metals Cr, Fe and Co too low in energy beside many of their compounds, so one that has been made can seem unstable, most of all where that element is among its competing phases.", "r²SCAN can give a metal moments that are too large, or that the real one lacks, and can choose the wrong order."], "caution": "The crystal's structure or ground state is in some doubt; see the notes after the results.", "values": {"filled_shells": {"Rh 4d": {"electrons_per_atom": 8.5, "centre_eV": -2.75, "lower_mark_eV": -4.7, "upper_mark_eV": -1.0}, "Cr 3d": {"electrons_per_atom": 4.8, "centre_eV": -1.98, "lower_mark_eV": -4.4, "upper_mark_eV": -0.6}, "Sn 5s": {"electrons_per_atom": 1.3, "centre_eV": -8.69, "lower_mark_eV": -10.1, "upper_mark_eV": -3.2}, "Sn 5p": {"electrons_per_atom": 2.6, "centre_eV": -4.37, "lower_mark_eV": -6.2, "upper_mark_eV": -1.7}}, "states_at_the_fermi_level_per_eV_per_atom": 0.57, "mean_states_per_eV_per_atom_in_ranges_from_the_fermi_level": {"−1.5 to 0 eV": 0.97, "−0.3 to 0 eV": 0.57, "0 to 0.3 eV": 0.56, "0 to 1.5 eV": 0.56}, "shares_at_the_fermi_level_percent": {"Rh 4d": 52, "Cr 3d": 26, "Sn 5s": 5, "Sn 5p": 3, "the rest": 14}, "states_at_the_fermi_level_per_eV_per_atom_of_its_element": {"Rh 4d": 0.6, "Cr 3d": 0.59, "Sn 5s": 0.12, "Sn 5p": 0.075}}, "structure": {"cell": {"a": 4.164, "c": 3.538}, "sites": [["Rh", "2e", 0, 0.5, 0.5], ["Cr", "1a", 0, 0, 0], ["Sn", "1c", 0.5, 0.5, 0]], "relaxed_in": "r²SCAN", "starting_structure": "a calculated one from the Alexandria database"}, "ground_state": {"method": "r²SCAN", "program": "our DFT code", "energy_above_hull_meV_per_atom": 69, "magnetic_order": "antiferromagnetic"}, "notes_on_the_results": {"notes": ["Within 1.5 eV of the Fermi level the density of states, per eV and atom and averaged over about 0.1 eV, is highest (1.64) at −1.00 eV. Within 1.5 eV of the Fermi level it is lowest (0.39) at +0.60 eV.", "The remaining notes are on the crystal's structure and ground state.", "The crystal lies 69 meV per atom above another structure of this formula, one from the Materials Project in space group I4/mmm."]}, "run_times": {"this_property": ["Our DFT code, r²SCAN single point with density of states (8 atoms, 9×9×9 k-mesh, 16×16×16 k-mesh for the density of states, spin-polarised): 22 s on 16 vCPUs (Intel Xeon)."]}}